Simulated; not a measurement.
{"material": "amorphous SiO₂/largely crystalline HfO₂ with an oxide layer of 75% Po and 25% Lu", "family": "dipole layers between amorphous silica and largely crystalline hafnia", "design": {"dopant": "Lu", "codopant": "Po", "share": 75}, "added_cations_1e14_per_cm2": {"Lu": 1.81, "Po": 5.44}, "method": "Learned potentials made this structure. NEP89 quenched the two films, and PET-MAD relaxed them, and then, with every mass set to 25 u, melted the middle of the stack at 5000 K, held it at 3200 K for 4.5 ps, cooled it to 1400 K in 9 ps and then to 100 K, and relaxed it. r²SCAN at 500 eV (PAW, Γ point, dipole correction) then relaxed it for up to 12 steps, towards 0.12 eV/Å. Atoms tagged 0 stayed where the potentials put them, and those tagged 2 moved as one body. The undoped stacks' and crystalline oxides' values were calculated beforehand in the DFT code, with the same PAW files. A threshold shift is the vacuum step of a blank, which is the same stack with a layer of HfO₂, less this stack's.", "check_against_measurements": "This method missed its check: for six elements, differences between mean shifts were 0.32 V off, where 0.25 was allowed and predicting no change gives 0.44. That supports a large change's direction, and not its size. The other quantities are unchecked. No measured shift was compared for Lu. No measured shift was compared for Po.", "limits": "There is no silicon channel, gate metal or fixed charge, and the layer was put at the interface by hand. The potentials have no explicit long-range electrostatics. PET-MAD's energies favour large dipoles more than r²SCAN's do, so it probably exaggerates differences between layers. The slab's free faces can set its gap. The melt's height is fixed by an assumed volume for each oxide, which the added thickness mostly repeats.", "note": "This is one small glass. Its step scatters from glass to glass by 0.6 to 1.2 V, depending on the layer, so only the mean of many is a prediction. A state's shares are as the DFT code divides it among the atoms, and another division would give other shares.", "zero_of_the_shifts": "The blank only adds HfO₂ to HfO₂, which should shift nothing, yet its vacuum step lies 0.26 ± 0.05 V from that of the stack with no layer, for an unknown cause. So the zero of these shifts is unsure by about that much, and those from the blank were mostly more negative than the measured ones.", "threshold_shift_of_all_cells_V": {"mean": -0.796, "standard_error": 0.071, "cells": 125, "mean_from_the_stack_with_no_layer": -0.527}, "r2SCAN": {"vacuum_step_hafnia_less_silica_eV": -0.022, "slab_gap_eV": 2.339, "highest_filled_state_shares": {"O": 0.95, "Si": 0.0, "Hf": 0.05, "Lu": 0.0, "Po": 0.0}, "lowest_empty_state_shares": {"O": 0.47, "Si": 0.03, "Hf": 0.02, "Lu": 0.0, "Po": 0.48}, "threshold_shift_V": -1.479, "largest_force_left_eV_per_angstrom": 0.079, "dopants": {"Lu": {"effective_coordination_number": 5.11, "oxygen_bond_angstrom": 2.194, "share_of_its_oxygens_on_Si": 0.11, "share_of_its_oxygens_on_Hf": 0.78}, "Po": {"effective_coordination_number": 3.56, "oxygen_bond_angstrom": 2.062, "share_of_its_oxygens_on_Si": 0.67, "share_of_its_oxygens_on_Hf": 0.33}}, "Si_O_Si_bridges": 36, "oxygens_on_one_Si": 24, "O_O_bonds": 0}, "structure_from_the_learned_potentials": {"cell_angstrom": [10.5, 10.5, 30.0], "elements": "O Si O O O O Si O O O Si O O O Si O O Si O Si O Si O O O Si O Si Si O Si Si O O O O Si O O O O O Si O O O O O Si Si Si Si O O O O O O O O Si O O Si Si Si O O Si O Si O O Hf O Hf Hf Hf Hf O Hf O Hf Hf O O Hf O Hf O Hf O Hf O O Hf O O O Hf O Hf O O O O O O O O O O Hf O O O O O O O O O O O Hf Hf Hf O Hf O O Hf O O O O Hf O Hf O Hf O O O Lu O O Po O O Lu O Po Po Po O Po O O O O O O O O Po O", "tags": "01010000100110100100010101110100001000111101111011010101101111101001001111221122122112121211222211111221222112212122211112221221111212111222212111111111111111111111111", "positions_angstrom": [[2.121, 7.28, 5.438], [8.029, 1.884, 12.704], [10.264, 1.556, 8.173], [7.88, 9.99, 20.981], [2.691, 8.242, 7.928], [8.355, 8.876, 6.993], [4.831, 10.38, 6.322], [0.05, 10.174, 6.213], [4.7, 10.15, 12.98], [6.27, 8.581, 8.561], [0.687, 0.964, 6.95], [5.086, 3.974, 18.323], [1.45, 2.593, 10.105], [10.127, 7.461, 5.809], [4.184, 2.711, 17.791], [0.096, 8.623, 8.225], [5.405, 4.219, 6.588], [5.802, 5.573, 10.311], [1.073, 3.748, 7.778], [0.381, 2.865, 8.932], [3.674, 9.359, 5.744], [8.659, 4.29, 10.68], [3.021, 3.514, 5.915], [10.1, 8.28, 11.721], [0.8, 4.905, 5.454], [9.644, 4.393, 17.004], [2.05, 0.487, 14.824], [2.647, 1.727, 13.984], [0.868, 6.426, 6.022], [10.269, 5.858, 16.52], [1.425, 3.586, 6.203], [3.498, 0.993, 8.545], [4.831, 1.484, 5.848], [4.603, 10.494, 7.914], [6.427, 1.717, 12.782], [6.742, 6.724, 6.831], [9.913, 8.779, 6.763], [4.023, 2.496, 8.147], [3.377, 0.616, 10.109], [0.122, 2.339, 12.408], [2.182, 9.107, 12.118], [7.268, 4.928, 10.204], [6.857, 8.356, 7.075], [4.855, 4.834, 11.378], [4.266, 4.868, 13.91], [9.617, 3.722, 9.521], [8.207, 7.557, 10.327], [1.055, 6.288, 7.641], [3.759, 5.424, 12.421], [8.913, 7.088, 11.775], [1.317, 7.613, 8.531], [5.673, 0.175, 16.543], [0.813, 2.128, 5.8], [0.399, 6.5, 13.6], [2.126, 0.716, 7.692], [8.729, 0.425, 12.417], [2.523, 1.5, 12.373], [6.137, 9.443, 6.079], [8.24, 3.045, 11.604], [1.497, 7.23, 10.06], [6.74, 8.292, 10.09], [0.578, 0.323, 10.84], [6.876, 9.681, 10.851], [5.452, 5.758, 7.202], [5.402, 0.907, 13.719], [3.242, 7.932, 6.41], [4.287, 6.706, 6.595], [5.768, 7.159, 10.731], [4.372, 2.923, 6.604], [5.309, 5.519, 8.808], [1.228, 1.68, 11.437], [6.195, 0.398, 15.011], [7.834, 7.32, 20.92], [8.029, 8.428, 17.59], [2.537, 3.388, 22.541], [4.287, 4.802, 23.026], [4.112, 5.946, 18.522], [9.679, 3.404, 20.385], [4.287, 10.049, 23.04], [6.042, 5.914, 22.746], [5.949, 7.857, 20.542], [9.536, 3.384, 22.545], [0.787, 4.799, 23.026], [2.579, 8.834, 20.42], [0.678, 9.85, 20.914], [2.537, 0.662, 22.744], [0.743, 6.288, 18.58], [4.286, 8.675, 24.512], [9.43, 8.366, 20.462], [7.783, 3.427, 24.499], [1.584, 7.126, 12.064], [6.534, 8.779, 18.936], [9.538, 2.133, 24.128], [2.536, 8.636, 22.556], [4.284, 3.43, 24.497], [0.788, 10.048, 23.04], [7.914, 4.366, 20.847], [5.902, 5.989, 19.52], [0.827, 8.548, 15.145], [9.506, 7.079, 14.874], [3.33, 3.311, 16.517], [7.789, 4.8, 23.03], [0.787, 6.234, 24.557], [9.009, 1.798, 19.339], [4.288, 0.991, 24.557], [6.034, 3.39, 22.542], [6.035, 8.637, 22.557], [0.602, 0.126, 16.964], [6.27, 2.014, 19.844], [0.788, 0.99, 24.558], [0.79, 3.428, 24.497], [3.189, 2.276, 18.969], [2.538, 7.381, 24.136], [0.869, 2.191, 20.366], [7.793, 6.234, 24.56], [9.537, 0.657, 22.749], [6.039, 0.662, 22.746], [0.869, 7.428, 20.187], [9.342, 7.225, 18.58], [4.231, 1.906, 14.225], [1.915, 3.16, 14.352], [9.538, 5.912, 22.742], [9.535, 8.633, 22.555], [4.287, 6.235, 24.556], [6.057, 3.925, 20.246], [7.786, 10.047, 23.042], [6.038, 2.138, 24.127], [2.244, 7.168, 17.57], [2.39, 3.513, 20.385], [9.176, 9.687, 18.832], [10.289, 3.261, 16.038], [2.538, 2.138, 24.126], [4.353, 9.628, 20.977], [2.536, 5.914, 22.741], [0.737, 4.681, 20.913], [8.638, 2.406, 14.122], [7.45, 0.52, 19.35], [7.788, 0.988, 24.562], [9.539, 7.38, 24.136], [0.788, 8.675, 24.512], [6.039, 7.383, 24.137], [3.876, 7.371, 19.899], [7.783, 8.674, 24.513], [7.11, 10.466, 17.323], [2.479, 9.205, 16.757], [8.016, 4.246, 17.21], [4.21, 4.412, 20.922], [3.932, 9.403, 11.28], [5.12, 1.576, 17.169], [4.491, 5.935, 16.493], [0.45, 0.532, 19.091], [9.395, 5.539, 11.476], [10.439, 10.363, 15.12], [2.925, 4.972, 15.466], [9.241, 9.958, 10.707], [10.194, 4.346, 18.541], [6.814, 5.06, 15.779], [2.213, 5.117, 12.118], [3.643, 7.062, 12.456], [7.395, 6.898, 16.297], [2.398, 4.951, 18.893], [2.272, 9.836, 18.756], [4.531, 9.563, 16.598], [8.928, 8.866, 15.802], [8.514, 5.163, 14.647], [10.282, 3.721, 13.946], [8.259, 7.341, 13.202]]}, "structure_after_r2SCAN": {"cell_angstrom": [10.5, 10.5, 30.0], "elements": "O Si O O O O Si O O O Si O O O Si O O Si O Si O Si O O O Si O Si Si O Si Si O O O O Si O O O O O Si O O O O O Si Si Si Si O O O O O O O O Si O O Si Si Si O O Si O Si O O Hf O Hf Hf Hf Hf O Hf O Hf Hf O O Hf O Hf O Hf O Hf O O Hf O O O Hf O Hf O O O O O O O O O O Hf O O O O O O O O O O O Hf Hf Hf O Hf O O Hf O O O O Hf O Hf O Hf O O O Lu O O Po O O Lu O Po Po Po O Po O O O O O O O O Po O", "tags": "01010000100110100100010101110100001000111101111011010101101111101001001111221122122112121211222211111221222112212122211112221221111212111222212111111111111111111111111", "positions_angstrom": [[2.121, 7.28, 5.438], [8.075, 1.999, 12.758], [10.264, 1.556, 8.173], [7.967, 10.21, 21.024], [2.691, 8.242, 7.928], [8.355, 8.876, 6.993], [4.831, 10.38, 6.322], [0.05, 10.174, 6.213], [4.714, 10.314, 13.003], [6.27, 8.581, 8.561], [0.687, 0.964, 6.95], [5.188, 4.154, 18.385], [1.488, 2.659, 10.073], [10.127, 7.461, 5.809], [4.26, 2.91, 17.854], [0.096, 8.623, 8.225], [5.405, 4.219, 6.588], [5.83, 5.625, 10.312], [1.073, 3.748, 7.778], [0.381, 2.865, 8.932], [3.674, 9.359, 5.744], [8.684, 4.338, 10.681], [3.021, 3.514, 5.915], [10.127, 8.363, 11.711], [0.8, 4.905, 5.454], [9.699, 4.587, 17.053], [2.05, 0.729, 14.812], [2.672, 1.981, 14.006], [0.868, 6.426, 6.022], [10.294, 6.038, 16.504], [1.425, 3.586, 6.203], [3.498, 0.993, 8.545], [4.831, 1.484, 5.848], [4.603, 10.494, 7.914], [6.478, 1.817, 12.826], [6.742, 6.724, 6.831], [9.913, 8.779, 6.763], [4.023, 2.496, 8.147], [3.406, 0.618, 10.106], [0.16, 2.623, 12.386], [2.204, 9.232, 12.113], [7.297, 4.981, 10.184], [6.857, 8.356, 7.075], [4.918, 4.957, 11.455], [4.297, 5.152, 14.018], [9.627, 3.741, 9.519], [8.275, 7.596, 10.29], [1.055, 6.288, 7.641], [3.835, 5.605, 12.494], [8.944, 7.156, 11.761], [1.317, 7.613, 8.531], [5.73, 0.358, 16.613], [0.813, 2.128, 5.8], [0.433, 6.606, 13.614], [2.126, 0.716, 7.692], [8.776, 0.53, 12.472], [2.558, 1.725, 12.389], [6.137, 9.443, 6.079], [8.239, 3.096, 11.585], [1.492, 7.277, 10.071], [6.816, 8.333, 10.075], [0.593, 0.476, 10.946], [6.975, 9.73, 10.816], [5.452, 5.758, 7.202], [5.415, 1.062, 13.768], [3.242, 7.932, 6.41], [4.287, 6.706, 6.595], [5.83, 7.215, 10.711], [4.372, 2.923, 6.604], [5.309, 5.519, 8.808], [1.247, 1.869, 11.478], [6.205, 0.552, 15.059], [7.947, 7.538, 20.988], [8.132, 8.629, 17.658], [2.631, 3.622, 22.598], [4.382, 5.036, 23.084], [4.236, 6.107, 18.669], [9.764, 3.614, 20.458], [4.381, 10.283, 23.097], [6.136, 6.148, 22.803], [6.072, 8.064, 20.622], [9.63, 3.618, 22.602], [0.881, 5.034, 23.084], [2.693, 9.062, 20.494], [0.776, 10.073, 20.959], [2.631, 0.896, 22.801], [0.822, 6.476, 18.686], [4.38, 8.909, 24.569], [9.53, 8.593, 20.533], [7.877, 3.661, 24.556], [1.618, 7.257, 12.079], [6.646, 8.955, 18.986], [9.632, 2.367, 24.186], [2.63, 8.87, 22.614], [4.378, 3.664, 24.554], [0.882, 10.282, 23.097], [8.01, 4.571, 20.902], [6.029, 6.178, 19.612], [0.874, 8.727, 15.089], [9.544, 7.269, 14.891], [3.422, 3.523, 16.561], [7.883, 5.034, 23.087], [0.881, 6.468, 24.614], [9.105, 2.013, 19.39], [4.382, 1.225, 24.614], [6.128, 3.624, 22.6], [6.129, 8.871, 22.614], [0.68, 0.257, 17.0], [6.358, 2.209, 19.898], [0.882, 1.224, 24.616], [0.884, 3.662, 24.554], [3.254, 2.48, 19.024], [2.632, 7.615, 24.193], [0.951, 2.413, 20.443], [7.887, 6.468, 24.617], [9.631, 0.891, 22.806], [6.133, 0.896, 22.803], [0.972, 7.646, 20.242], [9.436, 7.424, 18.633], [4.269, 2.105, 14.236], [1.948, 3.413, 14.381], [9.633, 6.146, 22.799], [9.63, 8.867, 22.612], [4.381, 6.469, 24.613], [6.158, 4.106, 20.346], [7.88, 10.281, 23.099], [6.132, 2.372, 24.184], [2.255, 7.309, 17.537], [2.473, 3.724, 20.453], [9.272, 9.896, 18.869], [10.33, 3.452, 16.077], [2.632, 2.372, 24.183], [4.447, 9.863, 21.017], [2.63, 6.148, 22.798], [0.82, 4.916, 20.93], [8.706, 2.561, 14.139], [7.548, 0.741, 19.398], [7.882, 1.223, 24.619], [9.633, 7.614, 24.193], [0.882, 8.909, 24.569], [6.133, 7.617, 24.195], [3.964, 7.573, 19.969], [7.877, 8.908, 24.57], [7.178, 10.671, 17.366], [2.537, 9.358, 16.829], [8.068, 4.437, 17.24], [4.289, 4.664, 20.942], [3.981, 9.489, 11.35], [5.168, 1.768, 17.201], [4.578, 6.132, 16.597], [0.556, 0.749, 19.153], [9.412, 5.588, 11.494], [10.509, 10.539, 15.18], [3.004, 5.224, 15.627], [9.298, 10.073, 10.788], [10.259, 4.557, 18.579], [6.88, 5.271, 15.844], [2.296, 5.296, 12.15], [3.719, 7.247, 12.435], [7.471, 7.098, 16.32], [2.486, 5.142, 18.93], [2.362, 10.019, 18.796], [4.598, 9.734, 16.681], [8.997, 9.053, 15.824], [8.535, 5.338, 14.645], [10.31, 3.93, 14.013], [8.291, 7.459, 13.176]]}, "run_times": ["melt and quench of 2 cells with the learned potential PET-MAD, 64 runs (167 atoms): 2,198 to 5,566 s each on 4 vCPUs (AMD EPYC, Intel Xeon).", "r²SCAN relaxation, 126 runs (167 atoms): 464 to 2,508 s each on 16 vCPUs (AMD EPYC, Intel Xeon).", "HSE06 single point, 4 runs (167 atoms): 649 to 1,400 s each on 16 vCPUs (AMD EPYC, Intel Xeon)."]}